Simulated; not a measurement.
{"formula": "Nb3ZnN", "space_group": "Cmcm", "property": "relaxed structure and formation energy", "method": {"name": "r²SCAN", "program": "dft", "known_error": "On compounds other than oxides and halides in our tests, it missed measured formation enthalpies by 0.06 eV per atom and volumes by 1.6% on average. Its competing phases and elements may have used any of our builds. Put on one zero, their energies agreed within 0.13 meV per atom in nine of ten, but about one magnetic run in fifty ended in another state."}, "notes": ["A learned potential took the relaxation's first steps, and DFT finished it. No distortion of lower symmetry was looked for, except any that an order of spins or orbitals brings, so the crystal may be unstable against one.", "The hull is built from a list of measured and predicted phases of these elements, in the same method. Most of those were relaxed by a learned potential and then loosely by DFT, which in a few left the potential's cell as it was.", "In our tests the cohesive energies of 22 transition metals missed by 0.4 eV per atom on average, and a compound carries its elements' errors in proportion.", "The states at the Fermi level are averaged over about 0.1 eV.", "A label such as Nb1 counts that element's sites, in the structure's order.", "The formation energy is relative to bcc Nb, hcp Zn and N₂ molecules.", "Our list of phases has no other structure of this formula, so none was compared."], "structure": {"cell": {"a": 3.23, "b": 10.693, "c": 8.359}, "sites": [["Nb", "4c", 0, 0.0474, 0.25], ["Nb", "8f", 0, 0.3677, 0.0483], ["Zn", "4c", 0, 0.744, 0.25], ["N", "4a", 0, 0, 0]], "relaxed_in": "r²SCAN", "before_relaxation": {"source": "a calculated one from the Alexandria database", "space_group": "Cmcm", "cell": {"a": 3.253, "b": 10.763, "c": 8.444}, "sites": [["Nb", "4c", 0, 0.0467, 0.25], ["Nb", "8f", 0, 0.3685, 0.0464], ["Zn", "4c", 0, 0.745, 0.25], ["N", "4a", 0, 0, 0]]}}, "values": {"formation_energy_eV_per_atom": -0.665, "energy_above_hull_meV_per_atom": 60, "cohesive_energy_eV_per_atom": 5.78, "band_gap_eV": 0.0, "states_at_fermi_level_per_eV_per_atom": 0.44, "unenhanced_sommerfeld_coefficient_mJ_per_K2_per_mol_of_atoms": 1.03, "density_g_per_cm3": 8.24, "volume_Å3_per_atom": 14.44, "magnetic_order": "none", "dimensions_of_bonding": 3, "is_polar": false, "nearest_neighbours_Å": {"Nb–N": 2.15, "Nb–Zn": 2.65}, "neighbours": {"Nb1": "2 N at 2.15 Å (153° apart), 3 Zn (2 at 2.65 and 1 at 3.24 Å) and 10 Nb (4 at 3.02, 4 at 3.11 and 2 at 3.23 Å)", "Nb2": "2 N at 2.18 Å (95° apart), 3 Zn (2 at 2.68 and 1 at 2.76 Å) and 10 Nb at 2.94 to 3.37 Å", "Zn": "9 Nb (8 at 2.65 to 2.76 and 1 at 3.24 Å) and 2 Zn at 3.23 Å", "N": "6 Nb (2 at 2.15 and 4 at 2.18 Å) [NNb₆ octahedron, angles 85 to 95°]"}, "lowest_mixture_of_other_formulas": [{"formula": "Nb2N", "space_group": "P-31m", "share_of_atoms": 0.5, "formation_energy_eV_per_atom": -1.052, "structure_is_from": "the Materials Project"}, {"formula": "Nb6Zn6N", "space_group": "Fd-3m", "share_of_atoms": 0.433, "formation_energy_eV_per_atom": -0.459, "structure_is_by_analogy": true}, {"formula": "Nb", "share_of_atoms": 0.067}], "energy_above_that_mixture_meV_per_atom": 60}, "notes_on_the_results": {"notes": ["No lower state came from starting with parallel spins."]}, "run_times": {"relaxation_and_ground_state": ["The learned potential PET-MAD, first guess at the structure, which DFT may not use (10 atoms): 13 s on 4 vCPUs (AMD EPYC).", "r²SCAN single point, 5 runs (10 atoms): from 11 s (80 k-points, spin-polarised) to 23 s (600 k-points) on 4 vCPUs (AMD EPYC), summing to 84 s.", "r²SCAN relaxation (10 atoms, 288 k-points, 7 steps): 10 s on 16 vCPUs (AMD EPYC).", "r²SCAN single point with band energies (10 atoms, 288 k-points, bands at 286 k-points): 8 s on 16 vCPUs (AMD EPYC).", "Together these used 11 vCPU-minutes."]}}